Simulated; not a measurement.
{"material": "amorphous SiO₂/largely crystalline HfO₂ with an oxide layer of 50% Mg and 50% Po, at 10.9×10¹⁴ cations/cm²", "family": "thinner and thicker dipole layers between amorphous silica and largely crystalline hafnia", "design": {"dopant": "Mg", "codopant": "Po", "share": 50, "cations": 12}, "added_cations_1e14_per_cm2": {"Mg": 5.44, "Po": 5.44}, "method": "Learned potentials made this structure. NEP89 quenched the two films, and PET-MAD relaxed them, and then, with every mass set to 25 u, melted the middle of the stack at 5000 K, held it at 3200 K for 4.5 ps, cooled it to 1400 K in 9 ps and then to 100 K, and relaxed it. r²SCAN at 500 eV (PAW, Γ point, dipole correction) then relaxed it for up to 12 steps, towards 0.12 eV/Å. Atoms tagged 0 stayed where the potentials put them, and those tagged 2 moved as one body. The undoped stacks' and crystalline oxides' values were calculated beforehand in the DFT code, with the same PAW files. A threshold shift is the vacuum step of a blank, which is the same stack with a layer of HfO₂, less this stack's. The blank's layer has as many cations as this one. What HSE06 adds to the blank is taken from a blank with eight. No cell was tested for whether bonds still join the silica to the hafnia.", "check_against_measurements": "At this dose the method failed its check. With La, Al and Y, mean shifts from the blank were 0.37 V off, where predicting no shift gives 0.29, though the three came out in the measured order. From the stack with no layer, which wasn't the check's zero, they were 0.20 V off. The measured values were interpolated or scaled from other doses, and the other elements and quantities are unchecked at this one. Measured with Mg alone, in other stacks: −0.2 V (Ritzenthaler et al., ICICDT 2015) and −0.5 V (Sato et al., VLSI Symposium 2008), both at unknown doses. No measured shift was compared for Po.", "limits": "There is no silicon channel, gate metal or fixed charge, and the layer was put at the interface by hand. The potentials have no explicit long-range electrostatics. PET-MAD's energies favour large dipoles more than r²SCAN's do, so it probably exaggerates differences between layers. The slab's free faces can set its gap. The melt's height is fixed by an assumed volume for each oxide, which the added thickness mostly repeats.", "note": "This is one small glass. Its step scatters from glass to glass by 0.6 to 1.2 V, depending on the layer, so only the mean of many is a prediction. A state's shares are as the DFT code divides it among the atoms, and another division would give other shares.", "zero_of_the_shifts": "The blank only adds HfO₂ to HfO₂, which should shift nothing, yet its vacuum step lies 0.41 ± 0.05 V from that of the stack with no layer, for an unknown cause. So the zero of these shifts is unsure by about that much, and those from the blank were mostly more negative than the measured ones.", "threshold_shift_of_all_cells_V": {"mean": -0.661, "standard_error": 0.072, "cells": 127, "mean_from_the_stack_with_no_layer": -0.252}, "r2SCAN": {"vacuum_step_hafnia_less_silica_eV": -1.467, "slab_gap_eV": 2.274, "highest_filled_state_shares": {"O": 0.94, "Si": 0.04, "Hf": 0.0, "Po": 0.0, "Mg": 0.02}, "lowest_empty_state_shares": {"O": 0.48, "Si": 0.01, "Hf": 0.01, "Po": 0.49, "Mg": 0.0}, "threshold_shift_V": -1.08, "largest_force_left_eV_per_angstrom": 0.104, "dopants": {"Mg": {"effective_coordination_number": 4.6, "oxygen_bond_angstrom": 2.028, "share_of_its_oxygens_on_Si": 0.23, "share_of_its_oxygens_on_Hf": 0.81}, "Po": {"effective_coordination_number": 4.37, "oxygen_bond_angstrom": 2.136, "share_of_its_oxygens_on_Si": 0.17, "share_of_its_oxygens_on_Hf": 0.79}}, "Si_O_Si_bridges": 43, "oxygens_on_one_Si": 10, "O_O_bonds": 0}, "structure_from_the_learned_potentials": {"cell_angstrom": [10.5, 10.5, 30.0], "elements": "O O Si O O O O Si Si O O Si O O O Si O O Si Si Si O O Si O O O Si O O Si Si O O O O O Si Si O O O Si Si O O Si O O Si O O O O O O O O O Si O Si Si O O O O Si Si O O Si Hf O O O Hf Hf O O O Hf O Hf O Hf Hf O O Hf Hf O O O O Hf O O O O Hf Hf O Hf Hf O O O O O O O O O Hf Hf Hf Hf O O O O O Hf O O Hf O O O O Hf O O O Hf Hf O O O Hf O O O O Po Mg Mg O O Mg Mg O O O Po Mg O Po O O O O Mg O O Po O O O O Po O Po", "tags": "100010111010110001101101111100110011101101010001000101011110010100001000112212121111212222222122211212122112112211121222122111111112122211221221111111111111111111111111111111", "positions_angstrom": [[8.728, 1.256, 10.873], [0.514, 7.755, 8.164], [7.578, 5.099, 6.202], [5.448, 2.96, 7.556], [1.189, 1.102, 10.135], [6.96, 9.418, 5.985], [7.624, 4.524, 14.222], [8.272, 3.466, 13.152], [2.681, 0.499, 9.666], [1.35, 4.02, 5.618], [2.582, 1.309, 13.903], [0.034, 3.964, 6.602], [10.205, 3.227, 10.018], [9.721, 3.56, 18.839], [3.249, 5.728, 5.848], [6.077, 6.374, 8.456], [7.47, 6.648, 5.628], [9.75, 5.888, 9.821], [10.118, 1.607, 10.076], [3.808, 7.034, 6.612], [5.847, 1.826, 12.165], [7.224, 2.219, 13.043], [5.039, 7.69, 5.783], [8.067, 9.003, 11.955], [0.542, 4.98, 11.855], [6.271, 1.676, 10.583], [7.342, 9.684, 10.662], [6.01, 7.003, 11.548], [6.71, 7.757, 7.889], [0.316, 5.029, 7.794], [7.344, 0.645, 9.923], [2.255, 10.254, 14.096], [4.504, 6.445, 7.986], [2.979, 3.756, 7.689], [2.404, 9.906, 15.69], [3.537, 9.382, 13.488], [8.54, 4.254, 11.753], [4.164, 3.02, 8.513], [9.846, 4.602, 10.83], [9.661, 8.944, 11.746], [4.05, 3.232, 5.365], [1.821, 6.122, 9.856], [5.555, 2.891, 5.95], [0.232, 8.353, 12.821], [9.461, 0.794, 8.796], [3.743, 1.508, 8.922], [9.966, 0.881, 7.267], [3.373, 10.377, 11.007], [0.534, 10.145, 6.954], [2.902, 4.169, 6.098], [2.411, 9.718, 8.693], [6.106, 6.371, 10.062], [6.595, 4.036, 5.438], [5.565, 5.859, 12.561], [0.008, 2.388, 6.99], [7.509, 7.474, 11.983], [6.948, 6.003, 16.462], [4.456, 3.908, 9.776], [0.895, 9.699, 13.47], [0.559, 6.25, 8.804], [9.084, 4.483, 6.036], [4.369, 9.71, 12.082], [1.488, 8.949, 7.608], [4.723, 2.849, 12.565], [8.576, 0.774, 6.456], [6.12, 1.372, 5.775], [6.996, 5.216, 7.737], [7.029, 0.372, 6.711], [1.746, 6.04, 11.525], [2.605, 8.134, 6.722], [6.599, 0.377, 8.335], [6.583, 7.89, 6.265], [0.833, 0.036, 17.018], [7.271, 0.051, 19.135], [6.448, 5.462, 24.627], [1.53, 0.214, 22.821], [3.434, 5.439, 19.535], [2.64, 8.961, 23.103], [9.379, 6.941, 18.393], [9.306, 3.713, 22.622], [10.071, 0.962, 15.766], [5.475, 7.173, 17.31], [4.605, 7.295, 15.494], [0.588, 3.77, 20.5], [4.006, 1.964, 24.591], [3.198, 2.622, 15.247], [0.054, 0.211, 24.208], [4.06, 0.215, 22.627], [9.255, 1.964, 24.582], [2.643, 1.964, 23.111], [7.89, 5.462, 23.099], [9.253, 5.467, 24.578], [6.45, 8.957, 24.627], [4.414, 3.461, 19.749], [1.197, 1.962, 24.635], [5.305, 0.209, 24.212], [4.057, 3.711, 22.627], [1.96, 10.396, 18.796], [1.796, 1.936, 16.664], [6.776, 3.71, 22.82], [6.107, 7.322, 20.666], [5.304, 7.209, 24.205], [7.698, 8.759, 20.967], [5.304, 3.71, 24.213], [7.892, 1.961, 23.104], [7.501, 5.495, 20.97], [2.248, 5.398, 21.082], [1.527, 3.712, 22.821], [7.11, 3.853, 18.891], [4.381, 7.275, 19.145], [9.304, 7.211, 22.616], [6.776, 0.211, 22.817], [10.242, 5.475, 20.546], [9.661, 5.462, 15.857], [6.206, 3.895, 20.678], [0.052, 3.712, 24.21], [8.535, 1.96, 19.133], [2.64, 5.464, 23.105], [1.196, 5.465, 24.629], [9.308, 0.216, 22.62], [10.14, 1.844, 20.609], [4.054, 7.21, 22.621], [6.449, 1.958, 24.631], [3.632, 9.165, 19.471], [2.222, 1.867, 20.841], [7.268, 2.048, 20.885], [0.706, 0.093, 20.503], [5.039, 5.566, 20.794], [9.848, 0.284, 18.607], [2.292, 9.095, 20.986], [4.513, 4.206, 15.157], [0.052, 7.212, 24.202], [10.239, 8.856, 20.296], [1.523, 7.212, 22.81], [4.007, 8.96, 24.577], [7.89, 8.961, 23.097], [5.958, 0.41, 17.571], [7.488, 1.779, 17.215], [6.774, 7.211, 22.81], [1.198, 8.959, 24.627], [8.585, 8.914, 19.108], [9.256, 8.963, 24.572], [4.005, 5.465, 24.582], [4.677, 0.586, 19.32], [1.888, 7.045, 18.957], [7.782, 0.293, 15.098], [0.752, 7.147, 20.827], [4.323, 9.221, 15.45], [5.472, 0.283, 12.564], [1.961, 4.031, 18.926], [8.686, 5.281, 19.33], [4.266, 5.912, 14.036], [3.039, 5.572, 12.337], [5.107, 9.048, 20.797], [10.066, 7.432, 13.96], [3.119, 2.133, 18.926], [4.463, 4.449, 11.535], [5.704, 0.23, 15.473], [10.458, 3.13, 15.739], [4.732, 9.18, 17.492], [9.642, 2.899, 13.833], [7.747, 9.465, 13.495], [4.602, 2.201, 16.968], [6.191, 0.189, 20.828], [1.69, 3.882, 14.961], [0.253, 8.642, 16.911], [8.292, 6.429, 14.76], [5.005, 8.305, 11.61], [4.738, 5.254, 17.706], [7.62, 9.504, 16.71], [6.944, 7.558, 18.823], [0.59, 6.731, 17.358], [1.37, 7.552, 12.014], [6.01, 3.958, 16.686]]}, "structure_after_r2SCAN": {"cell_angstrom": [10.5, 10.5, 30.0], "elements": "O O Si O O O O Si Si O O Si O O O Si O O Si Si Si O O Si O O O Si O O Si Si O O O O O Si Si O O O Si Si O O Si O O Si O O O O O O O O O Si O Si Si O O O O Si Si O O Si Hf O O O Hf Hf O O O Hf O Hf O Hf Hf O O Hf Hf O O O O Hf O O O O Hf Hf O Hf Hf O O O O O O O O O Hf Hf Hf Hf O O O O O Hf O O Hf O O O O Hf O O O Hf Hf O O O Hf O O O O Po Mg Mg O O Mg Mg O O O Po Mg O Po O O O O Mg O O Po O O O O Po O Po", "tags": "100010111010110001101101111100110011101101010001000101011110010100001000112212121111212222222122211212122112112211121222122111111112122211221221111111111111111111111111111111", "positions_angstrom": [[8.691, 1.296, 10.849], [0.514, 7.755, 8.164], [7.578, 5.099, 6.202], [5.448, 2.96, 7.556], [1.172, 1.127, 10.117], [6.96, 9.418, 5.985], [7.544, 4.5, 14.087], [8.2, 3.48, 12.992], [2.652, 0.523, 9.626], [1.35, 4.02, 5.618], [2.514, 1.322, 13.573], [0.034, 3.964, 6.602], [10.193, 3.246, 10.002], [9.671, 3.784, 18.383], [3.249, 5.728, 5.848], [6.077, 6.374, 8.456], [7.47, 6.648, 5.628], [9.73, 5.925, 9.784], [10.099, 1.629, 10.062], [3.808, 7.034, 6.612], [5.78, 1.768, 12.128], [7.158, 2.223, 12.951], [5.039, 7.69, 5.783], [8.103, 8.992, 11.822], [0.475, 5.028, 11.831], [6.213, 1.675, 10.555], [7.341, 9.685, 10.57], [6.012, 6.983, 11.486], [6.71, 7.757, 7.889], [0.316, 5.029, 7.794], [7.32, 0.666, 9.89], [2.194, 10.293, 13.84], [4.504, 6.445, 7.986], [2.979, 3.756, 7.689], [2.372, 9.988, 15.438], [3.459, 9.358, 13.299], [8.435, 4.323, 11.62], [4.164, 3.02, 8.513], [9.804, 4.632, 10.776], [9.677, 8.833, 11.519], [4.05, 3.232, 5.365], [1.824, 6.088, 9.826], [5.555, 2.891, 5.95], [0.223, 8.354, 12.67], [9.461, 0.794, 8.796], [3.743, 1.508, 8.922], [9.966, 0.881, 7.267], [3.359, 10.387, 10.935], [0.534, 10.145, 6.954], [2.902, 4.169, 6.098], [2.411, 9.718, 8.693], [6.128, 6.304, 10.042], [6.595, 4.036, 5.438], [5.576, 5.857, 12.518], [0.008, 2.388, 6.99], [7.497, 7.478, 11.918], [6.951, 6.208, 16.145], [4.459, 3.868, 9.805], [0.813, 9.755, 13.257], [0.559, 6.25, 8.804], [9.084, 4.483, 6.036], [4.351, 9.666, 11.947], [1.488, 8.949, 7.608], [4.63, 2.755, 12.644], [8.576, 0.774, 6.456], [6.12, 1.372, 5.775], [6.996, 5.216, 7.737], [7.029, 0.372, 6.711], [1.728, 6.026, 11.478], [2.605, 8.134, 6.722], [6.599, 0.377, 8.335], [6.583, 7.89, 6.265], [0.835, 0.233, 16.693], [7.229, 0.321, 18.746], [6.391, 5.69, 24.18], [1.472, 0.442, 22.374], [3.369, 5.651, 19.086], [2.583, 9.188, 22.656], [9.313, 7.135, 17.928], [9.249, 3.94, 22.176], [10.084, 1.151, 15.455], [5.461, 7.379, 16.992], [4.632, 7.507, 15.181], [0.546, 4.021, 20.068], [3.948, 2.192, 24.145], [3.283, 2.757, 14.742], [-0.004, 0.438, 23.762], [4.002, 0.442, 22.18], [9.197, 2.191, 24.136], [2.586, 2.191, 22.665], [7.833, 5.689, 22.652], [9.196, 5.694, 24.132], [6.392, 9.184, 24.181], [4.368, 3.687, 19.292], [1.14, 2.19, 24.188], [5.247, 0.436, 23.765], [3.999, 3.938, 22.181], [1.94, 10.673, 18.438], [1.884, 2.092, 16.262], [6.718, 3.937, 22.374], [6.033, 7.54, 20.292], [5.246, 7.436, 23.759], [7.644, 8.993, 20.53], [5.247, 3.938, 23.766], [7.834, 2.188, 22.658], [7.431, 5.707, 20.524], [2.182, 5.594, 20.632], [1.469, 3.94, 22.375], [7.039, 4.032, 18.462], [4.293, 7.516, 18.766], [9.246, 7.438, 22.169], [6.719, 0.438, 22.371], [10.173, 5.706, 20.1], [9.609, 5.456, 15.574], [6.123, 4.121, 20.267], [-0.006, 3.939, 23.764], [8.51, 2.186, 18.75], [2.583, 5.691, 22.659], [1.138, 5.692, 24.182], [9.25, 0.443, 22.174], [10.065, 2.101, 20.21], [3.997, 7.437, 22.175], [6.391, 2.186, 24.185], [3.604, 9.419, 19.098], [2.14, 2.12, 20.402], [7.218, 2.287, 20.472], [0.624, 0.332, 20.136], [4.965, 5.787, 20.369], [9.817, 0.549, 18.226], [2.218, 9.302, 20.56], [4.479, 4.41, 14.865], [-0.006, 7.439, 23.756], [10.193, 9.089, 19.826], [1.466, 7.44, 22.364], [3.949, 9.187, 24.131], [7.833, 9.188, 22.651], [5.89, 0.656, 17.219], [7.473, 1.976, 16.75], [6.717, 7.438, 22.363], [1.14, 9.186, 24.181], [8.518, 9.136, 18.65], [9.198, 9.19, 24.126], [3.947, 5.692, 24.136], [4.614, 0.842, 18.934], [1.792, 7.229, 18.495], [7.866, 0.404, 14.908], [0.68, 7.381, 20.381], [4.335, 9.414, 15.161], [5.464, 0.208, 12.475], [1.894, 4.245, 18.449], [8.62, 5.501, 18.884], [4.177, 6.104, 13.862], [3.024, 5.546, 12.268], [5.065, 9.288, 20.404], [10.08, 7.475, 13.853], [3.055, 2.353, 18.503], [4.462, 4.412, 11.558], [5.76, 0.351, 15.161], [10.555, 3.286, 15.407], [4.726, 9.41, 17.163], [9.616, 2.963, 13.577], [7.889, 9.511, 13.344], [4.628, 2.369, 16.57], [6.145, 0.421, 20.417], [1.731, 3.967, 14.488], [0.111, 8.902, 16.576], [8.245, 6.434, 14.477], [4.984, 8.263, 11.487], [4.723, 5.477, 17.337], [7.657, 9.598, 16.478], [6.901, 7.746, 18.458], [0.516, 6.99, 16.916], [1.42, 7.553, 11.955], [5.993, 4.126, 16.356]]}, "run_times": ["melt and quench of 2 cells with the learned potential PET-MAD, 64 runs (174 atoms): 2,159 to 5,844 s each on 4 vCPUs (AMD EPYC, Intel Xeon).", "r²SCAN relaxation, 128 runs (174 atoms): 508 to 2,954 s each on 16 vCPUs (AMD EPYC, Intel Xeon).", "HSE06 single point, 4 runs (174 atoms): 959 to 1,443 s each on 16 vCPUs (AMD EPYC)."]}